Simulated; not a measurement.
{"series": "Ions by the loss of OH from BFₙ(OH), in the gas", "what_changes": "the number of F ligands, n", "about": "These values are gathered from the members' own records, and the series may have further members that aren't given here. A pair of members is compared in the methods that have both. The methods disagree on it if two put it in opposite orders, each by more than any stated margin, and it's otherwise too close to tell if one is within that margin. Signs are counted likewise. A percentage is null where the mean size is within the margin. Agreement between methods doesn't show that they're right.", "quantities": [{"quantity": "the threshold at 0 K of dissociative attachment, with the electron on what is lost, in eV", "methods_and_checks": ["A threshold is the least energy that an electron has to bring for the parts at rest, with no barrier or resonance calculated, and a negative one means that the step gives out energy. Single points in PySCF, in a triple-zeta basis with diffuse functions (quadruple zeta for CCSD(T)), on ωB97X-D3(BJ) structures, with a shared spin–orbit shift and, unless the value is vertical, zero-point energy. A member may never have been made. Each ion has the lowest form that any start reached. Other isomers weren't searched for, and may lie lower. Thresholds of attachment aren't checked against measurements."], "members": [{"member": "e⁻ + B(OH) → B + OH⁻", "ωB97M-V": 5.14, "PBE0-D3(BJ)": 5.09, "r²SCAN-D4": 5.02, "B2GP-PLYP-D3(BJ)": 4.94, "CCSD(T)": 4.9}, {"member": "e⁻ + BF(OH) → BF + OH⁻", "ωB97M-V": 2.2, "PBE0-D3(BJ)": 2.66, "r²SCAN-D4": 2.73, "B2GP-PLYP-D3(BJ)": 2.36, "CCSD(T)": 2.13}, {"member": "e⁻ + BF2(OH) → BF2 + OH⁻", "ωB97M-V": 4.77, "PBE0-D3(BJ)": 4.69, "r²SCAN-D4": 4.57, "B2GP-PLYP-D3(BJ)": 4.64, "CCSD(T)": 4.67}], "agreement": {"margin": 0.05, "all methods": {"on_each_member's_sign": {"agree": 3, "disagree": 0}, "on_each_pair's_order": {"agree": 3, "disagree": 0}}, "PBE0-D3(BJ) against ωB97M-V": {"on_each_member's_sign": {"agree": 3, "disagree": 0}, "on_each_pair's_order": {"agree": 3, "disagree": 0}, "mean_difference": 0.11, "mean_absolute_difference_as_percent_of_the_mean_size": 4.9, "mean_absolute_difference_in_changes_between_members_as_percent_of_their_mean_size": 18.4}, "r²SCAN-D4 against ωB97M-V": {"on_each_member's_sign": {"agree": 3, "disagree": 0}, "on_each_pair's_order": {"agree": 3, "disagree": 0}, "mean_difference": 0.07, "mean_absolute_difference_as_percent_of_the_mean_size": 7.0, "mean_absolute_difference_in_changes_between_members_as_percent_of_their_mean_size": 24.8}, "B2GP-PLYP-D3(BJ) against ωB97M-V": {"on_each_member's_sign": {"agree": 3, "disagree": 0}, "on_each_pair's_order": {"agree": 3, "disagree": 0}, "mean_difference": -0.0567, "mean_absolute_difference_as_percent_of_the_mean_size": 4.0, "mean_absolute_difference_in_changes_between_members_as_percent_of_their_mean_size": 12.2}, "CCSD(T) against ωB97M-V": {"on_each_member's_sign": {"agree": 3, "disagree": 0}, "on_each_pair's_order": {"agree": 3, "disagree": 0}, "mean_difference": -0.137, "mean_absolute_difference_as_percent_of_the_mean_size": 3.4, "mean_absolute_difference_in_changes_between_members_as_percent_of_their_mean_size": 5.8}}}, {"quantity": "the threshold at 0 K of dissociative ionisation, in eV", "methods_and_checks": ["A threshold is the least energy that an electron has to bring for the parts at rest, with no barrier or resonance calculated, and a negative one means that the step gives out energy. Single points in PySCF, in a triple-zeta basis with diffuse functions (quadruple zeta for CCSD(T)), on ωB97X-D3(BJ) structures, with a shared spin–orbit shift and, unless the value is vertical, zero-point energy. A member may never have been made. Each ion has the lowest form that any start reached. Other isomers weren't searched for, and may lie lower. The check that follows covers only the members that are marked as within it. On 16 measured thresholds of dissociative ionisation (of halomethanes, three hydrides and three carbonyls), ωB97M-V is off by a mean of 0.25 eV (2.1%), which passes the limit of 3% that was set beforehand, as do its trends."], "members": [{"member": "e⁻ + B(OH) → B⁺ + OH + 2 e⁻", "ωB97M-V": 15.09, "PBE0-D3(BJ)": 15.31, "r²SCAN-D4": 15.4, "B2GP-PLYP-D3(BJ)": 15.14, "CCSD(T)": 14.91}, {"member": "e⁻ + BF(OH) → BF⁺ + OH + 2 e⁻", "ωB97M-V": 14.99, "PBE0-D3(BJ)": 15.09, "r²SCAN-D4": 15.04, "B2GP-PLYP-D3(BJ)": 14.98, "CCSD(T)": 15.02}], "agreement": {"margin": 0.05, "all methods": {"on_each_member's_sign": {"agree": 2, "disagree": 0}, "on_each_pair's_order": {"agree": 0, "disagree": 1}}, "PBE0-D3(BJ) against ωB97M-V": {"on_each_member's_sign": {"agree": 2, "disagree": 0}, "on_each_pair's_order": {"agree": 1, "disagree": 0}, "mean_difference": 0.16, "mean_absolute_difference_as_percent_of_the_mean_size": 1.1, "mean_absolute_difference_in_changes_between_members_as_percent_of_their_mean_size": 120.0}, "r²SCAN-D4 against ωB97M-V": {"on_each_member's_sign": {"agree": 2, "disagree": 0}, "on_each_pair's_order": {"agree": 1, "disagree": 0}, "mean_difference": 0.18, "mean_absolute_difference_as_percent_of_the_mean_size": 1.2, "mean_absolute_difference_in_changes_between_members_as_percent_of_their_mean_size": 260.0}, "B2GP-PLYP-D3(BJ) against ωB97M-V": {"on_each_member's_sign": {"agree": 2, "disagree": 0}, "on_each_pair's_order": {"agree": 1, "disagree": 0}, "mean_difference": 0.02, "mean_absolute_difference_as_percent_of_the_mean_size": 0.2, "mean_absolute_difference_in_changes_between_members_as_percent_of_their_mean_size": 60.0}, "CCSD(T) against ωB97M-V": {"on_each_member's_sign": {"agree": 2, "disagree": 0}, "on_each_pair's_order": {"agree": 0, "disagree": 1}, "mean_difference": -0.075, "mean_absolute_difference_as_percent_of_the_mean_size": 0.7, "mean_absolute_difference_in_changes_between_members_as_percent_of_their_mean_size": 210.0}}}]}